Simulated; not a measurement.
{"formula": "Mg7In", "space_group": "I4/mmm", "property": "optical response and colour of a metal", "method": {"name": "r²SCAN", "program": "dft", "known_error": "In our tests on 21 metals, its reflectance near 633 nm missed the measured one by 4 percentage points in the median, but by 19 to 28 in copper, TiN and AuAl₂, and in an earlier test by 38 in VN."}, "notes": ["The spectrum is that of independent particles, without local fields or spin–orbit coupling. The free electrons' damping isn't calculated, but taken as 0.1 eV. The transitions between bands are smeared by 0.1 eV, and their lifetimes, which would smooth peaks and dips, are left out.", "A reflectance is a flat surface's at normal incidence, and the colour is that of its mirror reflection in daylight. They and ε are means over polarisations. The film is free-standing and has that mean ε, and the sunlight is AM1.5G. The sphere is far smaller than the wavelength, and a value for a range is a mean over photon energy.", "The lowest plasmon is taken as the first energy at which ε₁ rises through zero with an ε₂ under 2, or under 5 if that zero is sharp. The strongest peak of energy loss can lie far higher. Over 8 eV ε₁ often grazes zero, so the plasmon can be many eV wide, and another zero could have counted. Its energy hasn't been tested against measurement."], "values": {"unscreened_plasma_energy_of_free_electrons_eV": 7.22, "least_unscreened_plasma_energy_over_polarisations_eV": 6.53, "polarisation_of_plasmon_and_onset": "across c", "lowest_plasmon_eV": 11.29, "interband_onset_eV": null, "reflectance_percent": {"450 nm": 88, "550 nm": 88, "633 nm": 89, "650 nm": 89}, "permittivity_at_633_nm": {"ε1": -31, "ε2": 12}, "interband_ε2": {"0.5 eV": 160, "0.75 eV": 85, "1 eV": 52, "1.25 eV": 41, "1.5 eV": 28, "2 eV": 10, "3 eV": 3.4, "5 eV": 0.71}, "plasmonic_quality_−ε1/ε2_at_633_nm": 2.7, "colour_CIELAB": {"L*": 95, "a*": 0, "b*": 0, "C*": 0}, "sunlight_absorbed_by_an_opaque_piece_percent": 12, "daylight_through_a_10_nm_film_percent": 22, "width_of_hyperbolic_range_eV": 0.0, "absorption_of_a_small_sphere_in_water_um2_per_um3": {"400 to 700 nm": 5.5, "700 to 1350 nm": 1.3}, "mean_interband_ε2_from_800_to_2500_nm": 67}, "structure": {"cell": {"a": 4.467, "c": 18.014}, "sites": [["Mg", "2a", 0, 0, 0], ["Mg", "4e", 0, 0, 0.2481], ["Mg", "8g", 0, 0.5, 0.1234], ["In", "2b", 0, 0, 0.5]], "relaxed_in": "r²SCAN", "starting_structure": "a calculated one from the Alexandria database"}, "ground_state": {"method": "r²SCAN", "program": "dft", "energy_above_hull_meV_per_atom": 10, "magnetic_order": "none"}, "notes_on_the_results": {"notes": ["The free electrons' plasma energy is 7.22 eV (7.5 across c and 6.5 along c). The plasmon is given for light polarised across c, where the crystal conducts best. With the transitions between bands, the lowest plasmon lies at 11.29 eV, where that polarisation's ε₁ rises through zero and ε₂, with the free electrons' part, is 0.06.", "For light polarised across c, the ε₂ of the transitions between bands is already over 1 at 0.3 eV, the lowest energy that is looked at, so no onset is given. But it falls under 1 higher up. Counting only energies below 5 eV, it stays there longest from 4.49 eV, and that stretch lasts up to 18 eV, as far as is looked. A clear window, in which it stays under 1 just above the plasmon, is looked for only where the plasmon lies under 5 eV.", "The absorption of a small sphere of it in water has no strong, clear peak between 0.5 and 5 eV, but rises to 289 μm² per μm³ by 5 eV. The sphere's plasmon needs ε₁ near −3.5 and a small ε₂."]}, "run_times": {"this_property": ["r²SCAN single point with independent-particle optics (8 atoms, 400 k-points, 51 empty bands, k·p interpolation between the k-points): 5.3 min on 4 vCPUs (AMD EPYC)."]}}